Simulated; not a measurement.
{"formula": "SrPd2Al", "space_group": "R-3m", "property": "orbital make-up of the electronic states", "method": {"name": "r²SCAN, with Löwdin's projections of the states", "program": "our DFT code", "known_error": "In our tests on 61 crystals, our DFT code and VASP agreed within 0.05 eV on a centre and 1 point on a share nine times in ten, but another choice of orbitals often changes a share by 10 to 60% of itself, and typically moves a centre by 0.1 eV, or by 0.3 for an early metal's d and 0.7 for a metal's p."}, "notes": ["Our DFT code projects the states on free atoms' orbitals, made orthogonal by Löwdin's method, and our own script averages over energy, so counts and shares are approximate.", "A shell's centre is the mean energy of the middle 80% of its filled states, over all its element's atoms, and its marks are the means around their 10% and 90% points. Its count includes its share of the bonds, so a formally empty shell has one too.", "Energies are from the Fermi level, and states are counted down to −12 eV, or −17 for Al 3p. A shell may have gaps between its marks, so its centre is a mean and needn't be a level. Weight in a distant band can pull a mark far out, and the centre too.", "Densities of states are of both spins, and are converged to about 5%, except beside narrow peaks and in dips. Those at the Fermi level are averaged over about 0.1 eV, so beside a steep edge they take in its tail.", "The rest of the states lies in shells that aren't named, such as most elements' outer s, or in no orbital, as between the atoms. Most metals' empty p shells aren't projected on, so their neighbours' counts and shares take in part of that weight.", "The empty d shell of Sr is projected on for the shares, and not for the counts.", "The d shell of Sr is wide enough to take in part of the neighbours' states, so its weight at the Fermi level can be too high."], "values": {"filled_shells": {"Pd 4d": {"electrons_per_atom": 9.5, "centre_eV": -3.17, "lower_mark_eV": -4.6, "upper_mark_eV": -1.9}, "Al 3p": {"electrons_per_atom": 2.3, "centre_eV": -2.78, "lower_mark_eV": -4.9, "upper_mark_eV": -0.4}}, "states_at_the_fermi_level_per_eV_per_atom": 0.41, "mean_states_per_eV_per_atom_in_ranges_from_the_fermi_level": {"−1.5 to 0 eV": 0.36, "−0.3 to 0 eV": 0.45, "0 to 0.3 eV": 0.41, "0 to 1.5 eV": 0.47}, "shares_at_the_fermi_level_percent": {"Al 3p": 30, "Sr 4d": 23, "Pd 4d": 20, "the rest": 27}, "states_at_the_fermi_level_per_eV_per_atom_of_its_element": {"Sr 4d": 0.37, "Pd 4d": 0.16, "Al 3p": 0.5}}, "structure": {"cell": {"a": 4.354, "c": 16.156}, "sites": [["Sr", "3a", 0, 0, 0], ["Pd", "6c", 0, 0, 0.1996], ["Al", "3b", 0, 0, 0.5]], "relaxed_in": "r²SCAN", "starting_structure": "a calculated one from the Alexandria database"}, "ground_state": {"method": "r²SCAN", "program": "our DFT code", "energy_above_hull_meV_per_atom": 26, "magnetic_order": "none"}, "notes_on_the_results": {"notes": ["Within 1.5 eV of the Fermi level the density of states, per eV and atom and averaged over about 0.1 eV, is highest (0.59) at the upper end of that range. Within 1.5 eV of the Fermi level it is lowest (0.26) at −0.70 eV.", "The remaining notes are on the crystal's structure and ground state.", "Another structure of this formula, one from Alexandria in space group Pmmn, lies 16 meV per atom below the crystal."]}, "run_times": {"this_property": ["Our DFT code, r²SCAN single point with density of states, 2 runs (4 atoms, 10×10×10 k-mesh, 18×18×18 k-mesh for the density of states): 7 to 24 s each on 16 vCPUs.", "Of these, the runs added for the analysis of the shells (methods run: r²SCAN) used 6.4 vCPU-minutes.", "Of these, the runs added for the analysis of the Fermi level (methods run: r²SCAN) used 1.9 vCPU-minutes.", "A calculation may also rest on runs that weren't added for it."]}}